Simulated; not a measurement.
{"formula": "ZnS", "space_group": "P3m1", "property": "band gap under pressure", "method": {"name": "r²SCAN, from cells of slightly less and more volume with the shape and atoms relaxed, at 0 K", "program": "dft", "known_error": "In our tests of r²SCAN on nine mostly stiff crystals without moments, the gap's dE/d ln V was on average 1.0 eV from the measured one and its dE/dP 7 meV per GPa, though a soft crystal's error per GPa can be many times that."}, "notes": ["The remaining notes are on the crystal's structure and ground state.", "The gap in r²SCAN is typically 20 to 30% too narrow, by our tests."], "structure": {"cell": {"a": 3.81, "c": 56.066}, "sites": [["Zn", "1a", 0, 0, 0], ["Zn", "1a", 0, 0, 0.1112], ["Zn", "1a", 0, 0, 0.2223], ["Zn", "1a", 0, 0, 0.3335], ["Zn", "1a", 0, 0, 0.4446], ["Zn", "1a", 0, 0, 0.5558], ["Zn", "1a", 0, 0, 0.667], ["Zn", "1a", 0, 0, 0.8335], ["Zn", "1b", "1/3", "2/3", 0.0556], ["Zn", "1b", "1/3", "2/3", 0.2779], ["Zn", "1b", "1/3", "2/3", 0.5002], ["Zn", "1b", "1/3", "2/3", 0.7225], ["Zn", "1b", "1/3", "2/3", 0.889], ["Zn", "1c", "2/3", "1/3", 0.1667], ["Zn", "1c", "2/3", "1/3", 0.389], ["Zn", "1c", "2/3", "1/3", 0.6114], ["Zn", "1c", "2/3", "1/3", 0.778], ["Zn", "1c", "2/3", "1/3", 0.9445], ["S", "1a", 0, 0, 0.0416], ["S", "1a", 0, 0, 0.1528], ["S", "1a", 0, 0, 0.2639], ["S", "1a", 0, 0, 0.3751], ["S", "1a", 0, 0, 0.4862], ["S", "1a", 0, 0, 0.5974], ["S", "1a", 0, 0, 0.7086], ["S", "1a", 0, 0, 0.8751], ["S", "1b", "1/3", "2/3", 0.0973], ["S", "1b", "1/3", "2/3", 0.3196], ["S", "1b", "1/3", "2/3", 0.5419], ["S", "1b", "1/3", "2/3", 0.7641], ["S", "1b", "1/3", "2/3", 0.9306], ["S", "1c", "2/3", "1/3", 0.2084], ["S", "1c", "2/3", "1/3", 0.4307], ["S", "1c", "2/3", "1/3", 0.6531], ["S", "1c", "2/3", "1/3", 0.8196], ["S", "1c", "2/3", "1/3", 0.9861]], "relaxed_in": "r²SCAN", "starting_structure": "a calculated one from the Materials Project"}, "values": {"gap_slope_with_pressure_meV_per_GPa": 59.2, "gap_slope_with_log_volume_eV": -4.64, "least_direct_gap_slope_with_log_volume_eV": -4.64, "hydrostatic_bulk_modulus_GPa": 78.5}, "measured": ["Measured on ZnS (sphalerite, F-43m): bulk modulus 75.2 GPa (adiabatic).", "Measured on ZnS (cubic, F-43m): bulk modulus 78 GPa (polycrystal, 293 K, isotropic average from single-crystal data).", "Measured on ZnS (phase not stated): bulk modulus 77 GPa.", "Measured on ZnS (phase not stated): pressure slope of the gap 64 meV/GPa (linear coefficient).", "Measured on ZnS (phase not stated): pressure slope of the gap 57 meV/GPa (direct gap).", "Measured on ZnS (zinc-blende, F-43m): pressure slope of the gap 67.2 meV/GPa (298 K, direct gap, linear coefficient of quadratic fit, optical absorption)."], "ground_state": {"method": "r²SCAN", "program": "dft", "energy_above_hull_meV_per_atom": 0, "band_gap_eV": 2.72, "magnetic_order": "none"}, "notes_on_the_results": {"notes": ["With 2% less and more volume (steps of 0.02 in ln V), and the shape and atoms relaxed, the pressure changes by +1.64 and −1.50 GPa, which is a bulk modulus of 78.5 GPa. Each 1% of volume changes a by 0.34% and c by 0.32%.", "The r²SCAN gap changes by +93 meV when squeezed and by −92 meV when stretched, so dE/d ln V is −4.64 eV and dE/dP is 59.2 meV per GPa.", "The gap stays direct, so the least direct gap has nearly the same slope."]}, "run_times": {"this_property": ["r²SCAN relaxation in a fixed cell, 5 runs (36 atoms, 100 k-points): from 22 s (1 step) to 47 s (4 steps) on 16 vCPUs (AMD EPYC), summing to 2.6 min.", "r²SCAN single point with band energies, 3 runs (36 atoms, 36 k-points, bands at 19 k-points): 18 to 22 s each on 16 vCPUs (AMD EPYC), summing to 58 s.", "Together these used 57 vCPU-minutes."]}}